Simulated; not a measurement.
{"guest": "Ru", "face": "NiAl(100)", "about": "Ru in place of Al, from the face inwards. That bears on whether it gathers at the face of a growing film of NiAl, or is buried in it. The face was cut from the crystal with a = 2.88 Å, with Al outermost.", "method": "Plane-wave PAW DFT in VASP 6.6.1, with its usual datasets at 450 eV. rev-vdW-DF2 made the structures, from the proposals of the learned potential PET-MAD. RPBE, BEEF-vdW and r²SCAN+rVV10 are single points on those, with all lengths scaled to each one's own lattice. The face is an ideal one, in a small cell with no other defect, and energies are electronic unless they say otherwise. The slab is Al40Ni32, 11.5 Å thick with its lowest 24 atoms held, in a cell of 0.66 nm² by 25 Å. Its k-mesh is 3×3 for structures and 4×4 shifted for energies, which are extrapolated from a Gaussian smearing of 0.2 eV, and have a dipole correction. The slab's runs have no spin, and each state was tested for a magnet from one start in rev-vdW-DF2. Against rev-vdW-DF2's, lengths are +1.3% in RPBE, +0.7% in BEEF-vdW, -0.7% in r²SCAN+rVV10. The guest is counted from solid Ru, and the atom that it replaces from solid Al, which needn't be in equilibrium with this compound.", "search": "One Al atom was replaced in each of 3 of its planes. At each site, PET-MAD relaxed 32 starts up to 1.5 Å off the site, and DFT the lowest one or two that stayed within 2.4 Å of it and left the other atoms on theirs. Any structure in which whole planes of the film had slid was set aside, even if lower, since these values are for the unfaulted film. The guest may be lower between the atoms, on top of the face, or where a neighbour has filled the site, none of which is sought here, and nor is any barrier.", "known_errors": ["Our check against measurements, mostly quoted ones, had only lone atoms in pure metals, with no halogen and only two on a lattice site. It added the interstitials' zero-point energies. For the deepest H's energy against the enthalpy of solution in the bulk, in 14 cases (H), rev-vdW-DF2 was off by a mean 0.11 eV (24% of their mean size), and by 21% in the changes between them, which met our mark. The first figure is 42% in RPBE, 52% in BEEF-vdW and 23% in r²SCAN+rVV10. For the face's state against the deepest, beside the enthalpy of segregation, in 15 cases (C, S, Si and H), rev-vdW-DF2 was off by a mean 0.29 eV (23% of their mean size), and by 56% in the changes between them, which missed our mark. The first figure is 25% in RPBE, 25% in BEEF-vdW and 30% in r²SCAN+rVV10. Those on a lattice site were off by 0.70 eV (50%) and 0.75 eV (79%), against measurements that we had marked beforehand as weak.", "In random samples, the differences between a case's states and tops moved by a mean 0.01 eV (1% of their mean size) and at most 0.10 eV, in 174 cases, with two more k-points each way in rev-vdW-DF2. Lone atoms' formation energies then moved by a mean 0.01 eV (1% of their mean size) and at most 0.14 eV, in 171 cases. The Bader charges' grid wasn't tested.", "Our DFT code, a second code with its own datasets, differed on the energies between states and tops by a mean 0.02 eV (1% of their mean size) and at most 0.14 eV, in 122 cases, and in r²SCAN+rVV10 by a mean 0.02 eV (1% of their mean size) and at most 0.15 eV, in 122 cases. It didn't repeat the formation energies.", "On lattice sites, a larger slab moved those differences in rev-vdW-DF2 by a mean 0.11 eV (13% of their mean size) and at most 0.53 eV, in 18 cases, and the formation energies by a mean 0.09 eV (5% of their mean size) and at most 0.59 eV, in 20 cases.", "Between the atoms, a larger slab moved those differences in rev-vdW-DF2 by a mean 0.08 eV (4% of their mean size) and at most 0.37 eV, in 9 cases, and the formation energies by a mean 0.05 eV (4% of their mean size) and at most 0.20 eV, in 9 cases.", "With three times the starts, on the same potential, 1 of 119 states and 1 of 15 tops were new or over 0.05 eV lower."], "sites": [{"site_under_the_outermost_atoms_Å": 0.0, "the_guest_lies": "in the site", "formation_energy_eV": {"rev-vdW-DF2": 0.89, "RPBE": 0.73, "BEEF-vdW": 0.73, "r²SCAN+rVV10": 1.02, "range": "0.29 eV, 34% of their mean size", "signs": "agree"}, "energy_over_that_at_5.7_Å_eV": {"rev-vdW-DF2": -1.19, "RPBE": -1.27, "BEEF-vdW": -1.31, "r²SCAN+rVV10": -1.27, "range": "0.12 eV, 10% of their mean size", "signs": "agree"}, "in_rev-vdW-DF2": {"move_off_the_site_Å": 0.08, "height_over_the_clean_face's_outermost_atoms_Å": 0.08, "nearest_neighbours_Å": {"Al": [2.61, 2.61, 2.61, 2.61, 2.79], "Ni": [2.65, 2.65, 2.65, 2.65]}, "bader_charge_e": -1.24, "largest_move_of_a_film_atom_Å": 0.28, "it_and_its_neighbours_Å": "Ru 0.00 0.00 0.08; Al -1.84 1.84 0.06; Al 1.84 1.84 0.06; Al 1.84 -1.84 0.06; Al -1.84 -1.84 0.06; Ni 0.00 -2.13 -1.51; Ni 2.13 0.00 -1.51; Ni 0.00 2.13 -1.50; Ni -2.13 0.00 -1.51; Al 0.00 0.00 -2.72"}}, {"site_under_the_outermost_atoms_Å": 2.9, "the_guest_lies": "in the site", "formation_energy_eV": {"rev-vdW-DF2": 1.38, "RPBE": 1.3, "BEEF-vdW": 1.35, "r²SCAN+rVV10": 1.61, "range": "0.31 eV, 22% of their mean size", "signs": "agree"}, "energy_over_that_at_5.7_Å_eV": {"rev-vdW-DF2": -0.71, "RPBE": -0.69, "BEEF-vdW": -0.69, "r²SCAN+rVV10": -0.68, "range": "0.03 eV, 4% of their mean size", "signs": "agree"}, "in_rev-vdW-DF2": {"move_off_the_site_Å": 0.12, "height_over_the_clean_face's_outermost_atoms_Å": -2.73, "nearest_neighbours_Å": {"Al": [2.53, 2.64, 2.65, 2.8, 2.81, 2.91], "Ni": [2.64, 2.64, 2.64, 2.64, 2.7, 2.7, 2.7, 2.71]}, "bader_charge_e": -1.01, "largest_move_of_a_film_atom_Å": 0.32, "it_and_its_neighbours_Å": "Ru 0.00 0.00 -2.73; Al 0.01 0.00 -0.21; Ni 2.08 0.04 -4.35; Ni -0.04 -2.08 -4.36; Ni -2.08 -0.04 -4.36; Ni 0.04 2.08 -4.36; Al -1.87 1.87 -2.81; Al 1.87 -1.87 -2.81; Ni 0.18 2.18 -1.14; Ni 2.18 0.18 -1.14; Ni -2.17 -0.18 -1.13; Ni -0.18 -2.18 -1.14; Al -1.98 -1.98 -2.82; Al 1.99 1.98 -2.82; Al 0.00 0.00 -5.64"}}, {"site_under_the_outermost_atoms_Å": 5.7, "the_guest_lies": "in the site", "formation_energy_eV": {"rev-vdW-DF2": 2.08, "RPBE": 1.99, "BEEF-vdW": 2.04, "r²SCAN+rVV10": 2.29, "range": "0.30 eV, 14% of their mean size", "signs": "agree"}, "in_rev-vdW-DF2": {"move_off_the_site_Å": 0.03, "height_over_the_clean_face's_outermost_atoms_Å": -5.7, "nearest_neighbours_Å": {"Ni": [2.56, 2.56, 2.56, 2.56, 2.58, 2.58, 2.58, 2.58], "Al": [2.74, 2.79, 2.79, 2.79, 2.79, 2.91]}, "bader_charge_e": -0.72, "largest_move_of_a_film_atom_Å": 0.11, "it_and_its_neighbours_Å": "Ru 0.00 0.00 -5.70; Ni 0.00 2.08 -7.19; Ni -2.08 0.00 -7.19; Ni 2.08 0.00 -7.19; Ni 0.00 -2.08 -7.19; Ni 0.00 2.12 -4.24; Ni 2.12 0.00 -4.24; Ni -2.12 0.00 -4.24; Ni 0.00 -2.12 -4.24; Al 0.00 0.00 -2.95; Al 1.98 1.98 -5.71; Al -1.98 1.98 -5.71; Al -1.97 -1.98 -5.71; Al 1.98 -1.98 -5.71; Al 0.00 0.00 -8.60"}}], "doubts": ["Some of these results are doubtful; see the notes after them."], "notes_on_the_results": {"doubts": ["The clean slab may be a magnet, as its test with spin gave no usable energy."]}, "run_times": ["rev-vdW-DF2 single points on a crystal at several volumes in VASP, 3 runs (1 to 2 atoms): 364 to 381 s each on 16 vCPUs (AMD EPYC).", "RPBE single points on a crystal at several volumes in VASP, 3 runs (1 to 2 atoms): 19 to 45 s each on 16 vCPUs (AMD EPYC).", "BEEF-vdW single points on a crystal at several volumes in VASP, 3 runs (1 to 2 atoms): 347 to 385 s each on 16 vCPUs (AMD EPYC).", "r²SCAN+rVV10 single points on a crystal at several volumes in VASP, 3 runs (1 to 2 atoms): 86 to 132 s each on 16 vCPUs (AMD EPYC).", "a search with the learned potential PET-MAD, 4 runs (72 atoms): 45 to 96 s each on 16 vCPUs (AMD EPYC, Intel Xeon).", "rev-vdW-DF2 relaxation of a slab in VASP, with the learned potential PET-MAD choosing the steps, 5 runs (72 atoms): 341 to 1,181 s each on 16 vCPUs (AMD EPYC, Intel Xeon).", "rev-vdW-DF2 single point on a slab in VASP, with Bader's charges by critic2, 4 runs (72 atoms): 437 to 551 s each on 16 vCPUs (AMD EPYC, Intel Xeon).", "RPBE, BEEF-vdW and r²SCAN+rVV10 single points on a slab in VASP, 4 runs (72 atoms): 2,121 to 6,213 s each on 16 vCPUs (AMD EPYC, Intel Xeon).", "rev-vdW-DF2 test for spin in VASP, 4 runs (72 atoms): 3,494 to 8,074 s each on 16 vCPUs (AMD EPYC, Intel Xeon)."]}